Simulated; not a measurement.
{"step": "Pt(CH3)3(Cp)* → Pt(CH3)2(Cp)* + CH3*", "abbreviations": {"Cp": "cyclopentadienyl, C5H5"}, "face": "PtSi(011)", "about": "Part of a network of reactions for the thermal atomic layer deposition of PtSi on itself. The slab was cut from the crystal at rev-vdW-DF2's lattice (a = 5.657, b = 3.626, c = 5.967 Å), and is 8.2 Å thick, with its lowest 50% of atoms held and Si outermost. In rev-vdW-DF2 it had the lowest surface energy of 37 endings of 9 low-index faces that aren't polar, each in its smallest cell, at chemical potentials midway between those of the film's equilibria with its two neighbouring solids. In rev-vdW-DF2's tests of this slab with Cl, CO and an adatom, a finer k-mesh than the energies' moved an energy of adsorption by up to 0.02 eV (1.4%), and more held layers by 0.11 eV (9.7%), where the percentages are of those energies' mean size.", "method": "Plane-wave PAW DFT in our DFT code. rev-vdW-DF2 made the structures and vibrations, from starts that learned potentials proposed, and r²SCAN+rVV10, optB88-vdW and RPBE are single points on those structures. optB88-vdW is close kin to rev-vdW-DF2, so their agreement shows little, and RPBE has no dispersion, so it binds large fragments too weakly. A star marks what is adsorbed. Each fragment is alone in its cell on a clean face, where a film that grows is crowded and rough. Energies are electronic, with no zero-point energy unless they say so. The slab is Pt48Si48, with its lowest 48 atoms held, in a cell of 1.58 nm² by 27.5 Å, with a dipole correction. Its k-mesh is 2×2 shifted for structures and 2×2 shifted for energies, which are extrapolated from a Gaussian smearing of 0.2 eV. Each energy had a search for lower electronic states. rev-vdW-DF2's also tested for a magnet, and the other methods have spin only where it found one. Wavenumbers are with the slab held still, so by the reduced mass the stretch of a bond to one of its atoms is too low, by up to about half where that atom is much the lighter. Reactants and products are each at their lowest found, and apart, from runs that aren't among those timed here. For a metal complex that any cycle doses, a whole silane, H2, O2, O3 and N2O, that is only among the forms in which it lands from the gas. Free molecules and solids were relaxed in rev-vdW-DF2 too, in cells and meshes of their own, and each method has one cutoff for them and the slab. Atoms count as bonded within 1.22 times the sum of their covalent radii plus 0.1 Å, and hollows of different stacking aren't told apart.", "search": "The learned potential PET-MAD began 18 scans and 40 guesses with the bonds half made, and refined the lowest, which it also tried at 24 other places. Another learned potential climbed from 32 copies of the lowest tops. DFT tried 2 of the lowest paths, and a lower one may exist. Moves between sites and conformers are taken to be faster than the step. One calculator jumped between all these structures, which is the likely cause of any warning on its trajectory's energy.", "known_errors": ["Against 15 barriers of small molecules on Ru, Rh, Ir and NiAl, derived from measurements (three are those of functionals that match molecular beams, one of them RPBE), the mean absolute error was 0.41 eV (46% of the mean size) in rev-vdW-DF2, 0.50 (55%) in r²SCAN+rVV10, 0.35 (39%) in optB88-vdW and 0.16 (18%) in RPBE. On average rev-vdW-DF2 put the 7 from the gas 0.56 eV (77%) too low, the 5 splittings on the surface 0.29 eV (31%) too low and the 3 recombinations 0.28 eV (22%) too high. In rev-vdW-DF2, 29 differences between them of over 0.2 eV (0.87 on average) were 58% off, and 86% had the right sign. So rev-vdW-DF2 missed our pass mark (0.2 eV and 25%, with differences under 50% off and 85% right in sign). RPBE met it. Trends between faces are barely tested. No measured case had a halogen, a precursor or a large ligand, or was on Mo or a silicide.", "In all 26 whole reactions that were checked against tabulated enthalpies (of metal halides, carbonyls and RuO₄), all four methods put the way from the gaseous precursor to the film too far uphill, by a mean 1.6 to 1.9 eV a molecule (47% to 57% of the mean size). Their spread doesn't show this error, and how it's shared among the steps is unknown.", "A random 162 steps were searched again on PET-MAD alone, about three times as hard and from another seed. In rev-vdW-DF2 its top was over 0.1 eV lower (about 14% of a typical barrier) in 24, and that much higher in 11. Only 10 of the lower ones were converged saddles that lead to the products, and those were at most 0.5 eV lower.", "As a test of the program alone, VASP made r²SCAN+rVV10 single points on the same structures for 1099 steps of smaller fragments without spin. Its barriers differed from our DFT code's by a mean 0.004 eV (0.6% of their mean size), and by at most 0.03."], "outcome": "The top is a saddle that was converged on DFT's forces, with a negative curvature along its mode. DFT relaxations from its two sides gave the structures before and after it. Those could stop at 0.05 eV/Å, so either may be a shelf and no true minimum.", "top_above_the_reactants_eV": {"rev-vdW-DF2": 0.38, "r²SCAN+rVV10": 0.42, "optB88-vdW": 0.36, "RPBE": 0.52, "range": "0.16 eV, 38% of their mean size (0.06 eV without RPBE)"}, "top_above_the_free_molecule_eV": {"rev-vdW-DF2": -0.45, "r²SCAN+rVV10": -0.64, "optB88-vdW": -0.55, "RPBE": 0.64, "range": "1.28 eV, 225% of their mean size (0.19 eV without RPBE)", "signs": "differ, but only by RPBE's"}, "reaction_energy_eV": {"rev-vdW-DF2": -2.98, "r²SCAN+rVV10": -3.38, "optB88-vdW": -2.93, "RPBE": -2.26, "range": "1.12 eV, 39% of their mean size (0.45 eV without RPBE)", "signs": "agree"}, "rates": {"about": "By transition-state theory, at kT/h over the highest in free energy of the top and the two sides, with no tunnelling, diffusion or count of equivalent paths. Where two fragments meet, a constant is per site, and is to be multiplied by both coverages. The adsorbate's atoms vibrate harmonically on a rigid slab, with imaginary modes and those under 50 cm⁻¹ raised to that, which understates the entropy of what is loosely bound.", "°C": [200, 300, 400], "forward": {"rev-vdW-DF2_zero_point_change_to_the_top_eV": -0.05, "rev-vdW-DF2_prefactor_over_the_top_at_300_°C_per_s": "1.2e+12", "log10_rate_constant_per_s": {"rev-vdW-DF2": [8.5, 9.2, 9.6], "r²SCAN+rVV10": [8.1, 8.8, 9.4], "optB88-vdW": [8.8, 9.4, 9.8], "RPBE": [7.0, 7.9, 8.6], "range": [1.8, 1.5, 1.2], "range_without_RPBE": [0.7, 0.6, 0.4]}}, "backward": {"rev-vdW-DF2_zero_point_change_to_the_top_eV": -0.03, "rev-vdW-DF2_prefactor_over_the_top_at_300_°C_per_s": "4.9e+13", "log10_rate_constant_per_s": {"rev-vdW-DF2": [-21.9, -15.6, -11.2], "r²SCAN+rVV10": [-26.5, -19.4, -14.5], "optB88-vdW": [-21.1, -15.0, -10.7], "RPBE": [-15.7, -10.5, -6.9], "range": [10.8, 8.9, 7.6], "range_without_RPBE": [5.4, 4.4, 3.8]}}, "from_the_gas": {"about": "Of an ideal gas that is trapped at every collision, and then either leaves or takes this step, on 15 sites a nm².", "collisions_per_site_and_s_at_10_Pa": [4600.0, 4200.0, 3900.0], "log10_chance_per_collision": {"rev-vdW-DF2": [-1.2, -1.9, -2.3], "r²SCAN+rVV10": [-0.1, -0.4, -0.9], "optB88-vdW": [-0.3, -1.0, -1.5], "RPBE": [-12.7, -11.4, -10.5], "range": [12.6, 11.0, 9.6], "range_without_RPBE": [1.1, 1.5, 1.4]}}}, "in_rev-vdW-DF2": {"apart": {"Pt(CH3)3(Cp)*": "C to 1 Si", "Pt(CH3)2(Cp)*": "Pt to 2 Pt and 1 Si; C to 1 Si (×2)", "CH3*": "C to 1 Si"}, "along_the_path": {"before": {"eV_against_the_top_on_the_structures_mesh": -0.18, "parting_Pt1–C6_Å": 2.09, "bonded": "C to 1 Si"}, "top": {"eV_against_the_top_on_the_structures_mesh": 0.0, "parting_Pt1–C6_Å": 2.32, "bonded": "C to 1 Si"}, "after": {"eV_against_the_top_on_the_structures_mesh": -1.83, "parting_Pt1–C6_Å": 6.05, "bonded": "C to 1 Si (×2)"}}, "at_the_top": {"bonds_to_the_slab_Å": {"C18–Si(s)": [2.0]}, "own_bonds_Å": {"Pt1–C2": 2.05, "Pt1–C6": 2.32, "Pt1–C10": 2.06, "Pt1–C14": 2.28, "Pt1–C16": 2.49, "C14–C16": 1.4, "C16–C18": 1.49, "Pt1–C20": 2.48, "C18–C20": 1.49, "Pt1–C22": 2.27, "C14–C22": 1.46, "C20–C22": 1.4}, "bader_charge_e": -0.29, "bader_charges_e": {"Pt1": 0.38, "C2": -0.09, "C6": -0.2, "C10": -0.09, "C14": -0.07, "C16": -0.08, "C18": -0.5, "C20": -0.08, "C22": -0.08}, "work_function_eV": {"clean": 5.07, "with_it": 4.3}, "largest_move_of_a_slab_atom_Å": 0.09, "wavenumbers_cm-1": "322i 30 40 61 64 91 96 117 121 127 145 188 197 208 219 224 233 237 335 544 546 552 598 747 781 787 788 800 807 820 831 836 842 880 883 899 921 972 1006 1056 1080 1095 1190 1201 1226 1257 1323 1349 1354 1389 1399 1408 1413 1422 1444 2868 2925 2926 2974 3008 3008 3018 3020 3117 3120 3132 3142 3148 3162", "structure_Å": "Pt1 0.00 0.00 3.89; C2 0.18 -1.83 4.81; H3 -0.39 -1.78 5.75; H4 1.23 -2.08 5.05; H5 -0.24 -2.60 4.16; C6 1.44 -0.93 2.32; H7 1.74 0.05 1.94; H8 2.17 -1.49 2.91; H9 0.64 -1.49 1.84; C10 1.74 0.62 4.78; H11 2.20 1.40 4.15; H12 1.47 1.05 5.76; H13 2.46 -0.19 4.94; C14 -1.42 1.78 3.76; H15 -1.36 2.50 4.57; C16 -0.83 1.89 2.50; H17 -0.18 2.70 2.18; C18 -1.37 0.84 1.60; H19 -0.59 0.34 0.99; C20 -2.07 -0.08 2.54; H21 -2.54 -1.02 2.24; C22 -2.21 0.54 3.78; H23 -2.82 0.19 4.61; Si(s) -2.34 1.43 -0.05"}}, "notes": ["Pt(CH3)3(Cp)* is taken as it lands from the gas, with no full bond from its Pt to the slab. A form with one may be much lower, and may be the one in which it lands on another face.", "In RPBE the reactant lies above the free molecule at this structure, so that method's rates here mean little."], "run_times": ["a search for a fragment's poses with the learned potential PET-MAD (119 atoms): 1,479 s on 16 vCPUs (Intel Xeon).", "a search for a step's saddles with the learned potential PET-MAD (119 atoms): 1,792 s on 16 vCPUs (AMD EPYC).", "rev-vdW-DF2 search for a saddle and its ends in our DFT code, with the learned potential PET-MAD choosing the steps, 2 runs (119 atoms): 529 to 2,049 s each on 16 vCPUs (AMD EPYC, Intel Xeon).", "rev-vdW-DF2 relaxation of a slab in our DFT code (96 atoms): 43 s on 16 vCPUs (AMD EPYC).", "rev-vdW-DF2 single point on a slab in our DFT code, with a search for lower electronic states, 3 runs (96 to 119 atoms): 36 to 754 s each on 16 vCPUs (AMD EPYC, Intel Xeon).", "r²SCAN+rVV10 single point on a slab in our DFT code, with a search for lower electronic states, 2 runs (96 to 119 atoms): 139 to 166 s each on 16 vCPUs (AMD EPYC).", "optB88-vdW single point on a slab in our DFT code, with a search for lower electronic states, 2 runs (96 to 119 atoms): 39 to 147 s each on 16 vCPUs (AMD EPYC, Intel Xeon).", "RPBE single point on a slab in our DFT code, with a search for lower electronic states, 2 runs (96 to 119 atoms): 25 to 54 s each on 16 vCPUs (AMD EPYC).", "searches for saddles and their ends with a learned potential, and not DFT (119 atoms): 11 s on one shared H100.", "rev-vdW-DF2 force constants of an adsorbate by finite differences in our DFT code, 4 runs (119 atoms): 710 to 997 s each on 16 vCPUs (AMD EPYC)."]}